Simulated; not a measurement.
{"property": "binding of a point defect to a dislocation", "host": "GaAs", "host_structure": "zinc-blende", "dislocation": "perfect 60° dislocation", "burgers_vector": "1/2⟨110⟩, 4.01 Å long", "line": "⟨110⟩", "glide_plane": "{111}", "core": "As core", "form": "glide set, with a 5/7 ring and a single period (rings as seen along the line)", "defect": "Al in place of Ga", "series": ["Substitutes for Ga, and its vacancy, at the perfect 60° dislocation (As core) in GaAs, by defect", "Al in place of Ga at the dislocations of GaAs, by dislocation"], "definition": "The defect's energy in the perfect crystal less that at its best place found at the core, each over the same cell without it, so that a positive value means attraction. The defect is defined by the atoms added and removed, and may take any shape. The main value has the Fermi level at the middle of each method's own gap, and on each side the charge that HSE06 makes stable there, among those found. The cores' own bands keep their filling.", "cell": "A periodic cell of 576 atoms, 16.0 Å long along the line, has two straight dislocations of opposite sign. Each lies 20 Å from the nearest other, and the cell was strained to cancel its mean stress, except along the line. They were begun undissociated, and the cell is too small for widely split partials. The two cores are chemically unlike, and can carry opposite charges, which shifts each one's electrostatic potential. One dislocation takes the defect.", "method": "Plane-wave PAW DFT in our DFT code, at 0 K, with no vibrations or spin–orbit coupling. Every run has a cutoff of 330 eV (the middle of its fade, and below the program's default for many elements), with our DFT code's larger frozen core for As, and Gaussian smearing of 0.01 eV. r²SCAN relaxed the structures, at its own lattice. The values in HSE06 and a dielectric-dependent r²SCAN hybrid (8.6% exact exchange, which is 1/ε∞ in r²SCAN) are single points on those. Each supercell's energy follows our DFT code's search for lower electronic states, magnetic ones included. The reference is a perfect supercell of 576 atoms with the same length along the line. Forces are under 0.02 eV/Å, at the k-point (¼, ¼, ¼). Charged cells have Kumagai and Oba's correction, with r²SCAN's static permittivity (a mean of 13.7), and the two cells are aligned by the potential at the atoms farthest from the cores. A charge counts only where our own test finds its carriers bound to the defect, and not spread through the cell or along a core. A carrier that only a hybrid's own relaxation would trap is missed.", "search": "At the core the learned potential PET-MAD made 55 relaxations, from unlike sites and from random leaps. At each charge of the main search another learned potential relaxed 34 starts. DFT relaxed 15 structures: the lowest of those and some sites picked for their strain or bonding, and at other charges its own lowest and some with a bond opened. The perfect crystal was searched likewise, with 3 in DFT.", "known_errors": "This kind of calculation missed its small check against measurements. In Si, r²SCAN binds neutral O 44% and neutral B 90% more strongly than measured, and neutral Au 53% more weakly, though measurements average over sites. A weaker check of sites, mostly against images of nitride alloys, passed with 9 of 10: in eight cases in GaN, AlN and diamond (four from one experiment) r²SCAN puts the solute on the observed side of the core, as its size alone would, and in GaN it picks the dislocation that gathers more Al, but not the one that gathers more Mg. Binding energies in other hosts, and the charge levels, are unchecked. In 15 repeats, a cell with 1.8 times the atoms changed r²SCAN's binding by 0.025 eV (3%) on average, and by up to 0.08 eV (20%) for a charged dopant in GaAs. In 5, a longer line changed it by 0.016 eV (1%) on average. In 29 random cases, two searches from different seeds, one twice as wide and neither with exchanges of atoms, gave main values within 0.05 eV in 25. For a vacancy and an interstitial in SiC they differed by 0.6 and 0.7 eV (19 and 66%). In 6 cases the energy at some charge differed by over 0.1 eV, so the other charges and the levels are less sure. On 67 bindings in 14 semiconductors, r²SCAN in VASP differed by 0.024 eV (2%) on average, and at most by 0.18 eV (43%), for Cu in InP. That leaves out five in which VASP ended in another spin state, and those in which it gave no value. In 58 tests of r²SCAN, PBEsol and RPBE on small cells, these settings gave forces within 0.5% of those at 600 eV with the default cores.", "charge": {"at_the_core": 0, "in_the_perfect_crystal": 0}, "binding_energy_eV": {"r²SCAN": 0.03, "HSE06": 0.02, "dielectric-dependent r²SCAN hybrid": 0.04}, "agreement": "At least one is within 0.03 eV of zero, so the sign is unsure. They span 0.02 eV, or 67% of their mean size.", "by_charge": {"+2": {"r²SCAN at the core": "leaves holes in a band", "r²SCAN in the perfect crystal": "leaves holes in a band"}, "0": {"r²SCAN at the core": "4 As at 2.48–2.62 Å, 0.0 μB", "r²SCAN in the perfect crystal": "4 As at 2.45 Å, 0.0 μB", "binding_eV": {"r²SCAN": 0.03, "HSE06": 0.02}}, "−2": {"r²SCAN at the core": "leaves electrons in a band", "r²SCAN in the perfect crystal": "leaves electrons in a band"}}, "charge_levels": {"about": "Transitions between the charges that count, in eV above the perfect crystal's valence edge, so with no shallow, hydrogen-like ones. HSE06 has only the charges that r²SCAN makes stable, or nearly so, in or near its gap, at the core or in the crystal. The core's are given only within the window in which the clean core stays neutral, as judged by the clean array's bands and by opening or forming a bond to trap two carriers, with like trials of one. Here it's narrowed by a deeper trap, which separate runs found by relaxing a guest's charged form without the guest.", "r²SCAN": {"crystal's_gap": 0.96, "in_the_perfect_crystal": "none found", "window": [0.16, 0.72], "at_the_core": "none found", "binding_eV_with_the_Fermi_level_at_the_window's_ends": [0.03, 0.03]}, "HSE06": {"crystal's_gap": 1.36, "in_the_perfect_crystal": "none found", "window": [0.39, 1.08], "at_the_core": "none found", "binding_eV_with_the_Fermi_level_at_the_window's_ends": [0.02, 0.02]}}, "by_place": {"about": "r²SCAN's binding at each unlike place that it relaxed, with the charge 0 there and in the perfect crystal.", "columns": ["x from the core's middle (Å)", "y", "the clean site's volume (% over the crystal's)", "nearest atoms", "binding (eV)"], "rows": [[0.8, 3.8, 10.9, "4 As at 2.48–2.62 Å", 0.03], [-2.4, 0.6, -1.8, "4 As at 2.42–2.55 Å", 0.01], [-8.6, 10.6, 0.2, "4 As at 2.45–2.46 Å", 0.0, "between the dislocations"], [1.1, -2.7, -6.3, "4 As at 2.40–2.45 Å", -0.03]]}, "structures_in_r²SCAN": {"about": "Of the main states. Atoms are given in Å from the guest, with z along the line, and at the core y normal to {111}. The crystal's nearest neighbours are 2.45 Å apart. A Löwdin charge depends on its basis, and suits only a comparison of the two places.", "clean_core": {"period_ang": 4.01, "in_8.02_ang_of_line": {"rings_of_3_4_5_or_7_atoms": {"5": 2, "7": 6}, "atoms_without_their_four_usual_neighbours": {"As bonded to 1 As and 2 Ga": 2, "As bonded to 1 As and 3 Ga": 2}}, "shortest_and_longest_bonds_ang": {"Ga–As": [2.38, 2.63], "As–As": [2.46, 2.46]}, "least_and_greatest_bond_angle_deg": [83, 137]}, "at_the_core": {"ang_from_the_core's_middle": 3.8, "side": "away from the extra half-plane (stretched)", "clean_site's_Voronoi_volume_percent_over_the_crystal's": 10.9, "clean_site's_neighbours": {"As": 4}, "electron's_potential_energy_at_the_clean_site_over_the_far_atoms'_eV": -0.2, "nearest_atoms": "4 As at 2.48–2.62 Å", "ang_off_its_site": 0.02, "host_atoms_that_moved_over_0.3_bonds": 0, "Lowdin_charge_e": 0.37, "moment_added_to_the_cell_muB": 0.0, "atoms": ["Al 0.00 0.00 0.00", "As 1.32 -0.73 -1.96", "As 1.32 -0.74 2.03", "As -0.03 2.55 -0.02", "As -2.52 -0.70 -0.13", "Ga 0.02 0.00 4.00", "Ga 0.02 0.00 -4.01", "Ga 3.64 0.19 -1.86", "Ga 1.80 -3.20 -1.85", "Ga -3.69 0.18 1.87", "Ga -1.20 3.45 1.96", "Ga 2.31 3.48 0.06", "Ga -1.20 3.45 -2.04", "As -0.20 -4.08 -0.89", "Ga 3.65 0.19 2.15", "Ga 1.80 -3.21 2.16", "Ga -3.69 0.18 -2.14"]}, "in_the_perfect_crystal": {"nearest_atoms": "4 As at 2.45 Å", "ang_off_its_site": 0.0, "host_atoms_that_moved_over_0.3_bonds": 0, "Lowdin_charge_e": 0.36, "moment_added_to_the_cell_muB": 0.0, "relaxation_volume_from_the_cell's_pressure_ang3": 0.3, "atoms": ["Al 0.00 0.00 0.00", "As 0.00 2.45 0.00", "As -2.31 -0.82 0.00", "As 1.16 -0.82 -2.00", "As 1.16 -0.82 2.00", "Ga 1.16 -3.27 -2.01", "Ga -2.32 -3.27 0.00", "Ga 3.47 0.00 -2.01", "Ga -1.16 3.28 -2.00", "Ga -1.16 3.28 2.00", "Ga 0.00 0.00 -4.01", "Ga 1.16 -3.27 2.01", "Ga 0.00 0.00 4.01", "Ga 2.31 3.28 0.00", "Ga -3.47 0.00 -2.00", "Ga -3.47 0.00 2.00", "Ga 3.47 0.00 2.01"]}}, "run_times": ["r²SCAN relaxation of the host alone in the dipole's cell, with a search for lower electronic states, in our DFT code (576 atoms): 45 s on one H200.", "a search of a defect's sites and shapes, with the learned potential PET-MAD, 2 runs (576 atoms): 179 to 199 s each on 16 vCPUs (AMD EPYC, Intel Xeon).", "r²SCAN relaxation of the defect in the dipole's cell, with a search for lower electronic states, in our DFT code, 15 runs (576 atoms): 48 to 103 s each on one H100.", "relaxations with a learned potential, and not DFT, 6 runs (576 atoms): 3 to 7 s each on one shared H100.", "HSE06 single point of the defect in the dipole's cell, with a search for lower electronic states, in our DFT code (576 atoms): 97 s on one H100.", "HSE06 single point of the host alone in the dipole's cell, with a search for lower electronic states, in our DFT code (576 atoms): 92 s on one H200.", "r²SCAN relaxation of carriers that the clean core traps, in the dipole's cell, with a search for lower electronic states, in our DFT code (576 atoms): 54 s on one H200.", "r²SCAN relaxation of carriers that the clean core traps, in the dipole's cell, with a search for lower electronic states, in our DFT code, 7 runs (576 atoms): 51 to 119 s each on one H100.", "dielectric-dependent r²SCAN hybrid single point of the defect in the dipole's cell, with a search for lower electronic states, in our DFT code (576 atoms): 130 s on one H100.", "dielectric-dependent r²SCAN hybrid single point of the host alone in the dipole's cell, with a search for lower electronic states, in our DFT code (576 atoms): 111 s on one H200.", "r²SCAN relaxation of the host alone in the perfect supercell, with a search for lower electronic states, in our DFT code (576 atoms): 41 s on one H100.", "r²SCAN relaxation of the defect in the perfect supercell, with a search for lower electronic states, in our DFT code, 3 runs (576 atoms): 44 to 63 s each on one H100.", "HSE06 single point of the defect in the perfect supercell, with a search for lower electronic states, in our DFT code (576 atoms): 97 s on one H100.", "HSE06 single point of the host alone in the perfect supercell, with a search for lower electronic states, in our DFT code (576 atoms): 87 s on one H200.", "dielectric-dependent r²SCAN hybrid single point of the defect in the perfect supercell, with a search for lower electronic states, in our DFT code (576 atoms): 128 s on one H100.", "dielectric-dependent r²SCAN hybrid single point of the host alone in the perfect supercell, with a search for lower electronic states, in our DFT code (576 atoms): 114 s on one H200."]}